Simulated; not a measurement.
{"step": "TiCl4* + H* → TiCl3* + HCl*", "face": "Ti₅Si₃(0001)", "about": "Part of a network of reactions for the thermal atomic layer deposition of Ti5Si3 on itself. The slab was cut from the crystal at rev-vdW-DF2's lattice (a = 7.444, c = 5.105 Å), and is 7.7 Å thick, with its lowest 53% of atoms held and Si and Ti outermost. In rev-vdW-DF2 it had the lowest surface energy of 13 endings of 3 low-index faces that aren't polar, each in its smallest cell, at chemical potentials midway between those of the film's equilibria with its two neighbouring solids. It's a magnet in rev-vdW-DF2, with up to 0.3 μB on an atom, and the learned potentials that proposed its structures take no spin. In rev-vdW-DF2's tests of this slab with Cl, CO and an adatom, a finer k-mesh than the energies' moved an energy of adsorption by up to 0.005 eV (0.2%), and more held layers by 0.08 eV (3.8%), where the percentages are of those energies' mean size. The moments lie in the slab's held underside, and the calculated crystal has none. They vary by a few μB a cell with the method and the k-mesh, at little cost in energy. r²SCAN+rVV10 would make the clean slab a stronger magnet, and 10 meV an atom lower than without spin, but that state isn't used.", "method": "Plane-wave PAW DFT in our DFT code. rev-vdW-DF2 made the structures and vibrations, from starts that learned potentials proposed, and r²SCAN+rVV10, optB88-vdW and RPBE are single points on those structures. optB88-vdW is close kin to rev-vdW-DF2, so their agreement shows little, and RPBE has no dispersion, so it binds large fragments too weakly. A star marks what is adsorbed. Each fragment is alone in its cell on a clean face, where a film that grows is crowded and rough. Energies are electronic, with no zero-point energy unless they say so. The slab is Ti54Si36, with its lowest 48 atoms held, in a cell of 1.44 nm² by 25 Å, with a dipole correction. Its k-mesh is 2×2 shifted for structures and 3×3 shifted for energies, which are extrapolated from a Gaussian smearing of 0.2 eV. Each energy had a search for lower electronic states. rev-vdW-DF2's also tested for a magnet, and the other methods have spin only where it found one. Wavenumbers are with the slab held still, so by the reduced mass the stretch of a bond to one of its atoms is too low, by up to about half where that atom is much the lighter. Reactants and products are each at their lowest found, and apart, from runs that aren't among those timed here. For a metal complex that any cycle doses, a whole silane, H2, O2, O3 and N2O, that is only among the forms in which it lands from the gas. Atoms count as bonded within 1.22 times the sum of their covalent radii plus 0.1 Å, and hollows of different stacking aren't told apart.", "search": "The learned potential PET-MAD began 36 scans and 80 guesses with the bonds half made, and refined the lowest. Another learned potential climbed from 32 copies of the lowest tops. DFT tried 1 of the lowest paths, and a lower one may exist. Moves between sites and conformers are taken to be faster than the step. One calculator jumped between all these structures, which is the likely cause of any warning on its trajectory's energy.", "known_errors": ["Against 15 barriers of small molecules on Ru, Rh, Ir and NiAl, derived from measurements (three are those of functionals that match molecular beams, one of them RPBE), the mean absolute error was 0.41 eV (46% of the mean size) in rev-vdW-DF2, 0.50 (55%) in r²SCAN+rVV10, 0.35 (39%) in optB88-vdW and 0.16 (18%) in RPBE. On average rev-vdW-DF2 put the 7 from the gas 0.56 eV (77%) too low, the 5 splittings on the surface 0.29 eV (31%) too low and the 3 recombinations 0.28 eV (22%) too high. In rev-vdW-DF2, 29 differences between them of over 0.2 eV (0.87 on average) were 58% off, and 86% had the right sign. So rev-vdW-DF2 missed our pass mark (0.2 eV and 25%, with differences under 50% off and 85% right in sign). RPBE met it. Trends between faces are barely tested. No measured case had a halogen, a precursor or a large ligand, or was on Mo or a silicide.", "In all 26 whole reactions that were checked against tabulated enthalpies (of metal halides, carbonyls and RuO₄), all four methods put the way from the gaseous precursor to the film too far uphill, by a mean 1.6 to 1.9 eV a molecule (47% to 57% of the mean size). Their spread doesn't show this error, and how it's shared among the steps is unknown.", "A random 162 steps were searched again on PET-MAD alone, about three times as hard and from another seed. In rev-vdW-DF2 its top was over 0.1 eV lower (about 14% of a typical barrier) in 24, and that much higher in 11. Only 10 of the lower ones were converged saddles that lead to the products, and those were at most 0.5 eV lower.", "As a test of the program alone, VASP made r²SCAN+rVV10 single points on the same structures for 1099 steps of smaller fragments without spin. Its barriers differed from our DFT code's by a mean 0.004 eV (0.6% of their mean size), and by at most 0.03."], "outcome": "On the lowest proposed path DFT couldn't converge this step's saddle, so the barrier is only an estimate, which may be too high or too low. The top is no stationary point: DFT relaxed it with its reacting coordinates held where PET-MAD's path was highest, and with springs on any other bond within the adsorbate that was about to part. Its distances from the slab were held too, as a first relaxation slid away from that point or was otherwise unsound. ", "reaction_energy_eV": {"rev-vdW-DF2": 1.4, "r²SCAN+rVV10": 1.51, "optB88-vdW": 1.5, "RPBE": 1.36, "range": "0.15 eV, 10% of their mean size (0.11 eV without RPBE)", "signs": "agree"}, "in_rev-vdW-DF2": {"apart": {"TiCl4*": "Ti to 1 Si and 2 Ti; Cl to 1 Ti (×3)", "H*": "H to 3 Ti", "TiCl3*": "Ti to 3 Si and 4 Ti; Cl to 1 Ti (×3)", "HCl*": "Cl to 1 Ti"}, "at_the_top": {"bonds_to_the_slab_Å": {"Ti1–Ti(s)": [2.68, 2.9, 3.0], "Cl2–Ti(s)": [2.6], "Cl4–Ti(s)": [2.54], "Cl5–Ti(s)": [2.5]}, "own_bonds_Å": {"Ti1–Cl2": 2.27, "Ti1–Cl4": 2.3, "Ti1–Cl5": 2.31, "Cl3–H6": 1.35}, "bader_charge_e": -0.92, "bader_charges_e": {"Ti1": 1.12, "Cl2": -0.63, "Cl3": -0.39, "Cl4": -0.65, "Cl5": -0.64, "H6": 0.25}, "work_function_eV": {"clean": 4.54, "with_it": 4.59}, "d_band_centre_of_the_bonded_atoms_when_clean_eV": 0.95, "moment_of_the_cell_μB": {"clean": 2.07, "with_it": 0.88}, "largest_move_of_a_slab_atom_Å": 0.23, "wavenumbers_cm-1": "34i 62 67 76 80 83 100 131 134 154 164 168 193 296 305 351 418 2050", "structure_Å": "Ti1 0.00 0.00 2.09; Cl2 -2.17 0.55 2.41; Cl3 -3.13 3.67 2.59; Cl4 2.14 0.75 2.48; Cl5 0.14 -2.28 2.44; H6 -2.36 3.96 1.52; Ti(s) 0.21 -2.10 -0.05; Ti(s) -1.47 0.52 -0.09; Ti(s) 1.89 0.55 -0.04"}}, "doubts": ["Some of these results are doubtful; see the notes after them."], "notes_on_the_results": {"doubts": ["TiCl4* has no spin in r²SCAN+rVV10, which would make the slab a stronger magnet. Its energy includes rev-vdW-DF2's change with spin less the clean slab's, of -0.01 eV.", "TiCl4* had the program's warning on its electronic state: unconfirmed state.", "H* has no spin in r²SCAN+rVV10, which would make the slab a stronger magnet. Its energy includes rev-vdW-DF2's change with spin less the clean slab's, of -0.03 eV.", "H* had the program's warning on its electronic state: changed order, unconfirmed state.", "TiCl3* has no spin in r²SCAN+rVV10, which would make the slab a stronger magnet. Its energy includes rev-vdW-DF2's change with spin less the clean slab's, of -0.03 eV.", "TiCl3* had the program's warning on its electronic state: changed order, unconfirmed state.", "HCl* has no spin in r²SCAN+rVV10, which would make the slab a stronger magnet. Its energy includes rev-vdW-DF2's change with spin less the clean slab's, of -0.01 eV.", "HCl* had the program's warning on its electronic state: unconfirmed state.", "The top has no spin in r²SCAN+rVV10, which would make the slab a stronger magnet. Its energy includes rev-vdW-DF2's change with spin less the clean slab's, of -0.01 eV.", "The top had the program's warning on its electronic state: unconfirmed state."]}, "run_times": ["a search for a fragment's poses with the learned potential PET-MAD (95 atoms): 1,214 s on 16 vCPUs (AMD EPYC).", "a search for a step's saddles with the learned potential PET-MAD (96 atoms): 4,991 s on 16 vCPUs (AMD EPYC).", "rev-vdW-DF2 search for a saddle and its ends in our DFT code, with the learned potential PET-MAD choosing the steps (96 atoms): 37,046 s on 16 vCPUs (Intel Xeon).", "rev-vdW-DF2 relaxation of a slab in our DFT code (90 atoms): 360 s on 16 vCPUs (AMD EPYC).", "rev-vdW-DF2 single point on a slab in our DFT code, with a search for lower electronic states, 5 runs (90 to 96 atoms): 38 to 9,352 s each on 16 vCPUs (AMD EPYC, Intel Xeon).", "r²SCAN+rVV10 single point on a slab in our DFT code, with a search for lower electronic states, 2 runs (90 to 96 atoms): 334 to 515 s each on 16 vCPUs (Intel Xeon).", "optB88-vdW single point on a slab in our DFT code, with a search for lower electronic states, 2 runs (90 to 96 atoms): 889 to 1,833 s each on 16 vCPUs (AMD EPYC).", "RPBE single point on a slab in our DFT code, with a search for lower electronic states, 2 runs (90 to 96 atoms): 1,175 to 2,345 s each on 16 vCPUs (AMD EPYC, Intel Xeon).", "searches for saddles and their ends with a learned potential, and not DFT (96 atoms): 25 s on one shared H100.", "rev-vdW-DF2 relaxation of a held top in our DFT code, with the learned potential PET-MAD choosing the steps (96 atoms): 950 s on 16 vCPUs (Intel Xeon).", "rev-vdW-DF2 force constants of an adsorbate by finite differences in our DFT code (96 atoms): 2,882 s on 16 vCPUs (Intel Xeon)."]}